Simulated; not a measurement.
{"formula": "Y3Ga4Ge2", "space_group": "P-62m", "property": "electric field gradients and quadrupole couplings", "method": {"name": "r²SCAN", "program": "dft", "known_error": "In our tests on 74 crystals, 83 quadrupole couplings of various elements lay typically 10% from the measured ones, and within 25% four times in five, though small ones can be far off."}, "notes": ["The gradients are for atoms at rest. Vzz is the tensor's principal value of largest size. A coupling is the size of eQVzz/h, for the isotope's tabulated quadrupole moment Q (Stone, IAEA, INDC(NDS)-0833, 2021). A site's number counts its element's sites in the structure's order."], "caution": "Some of these results are doubtful; see the notes after them.", "values": {"sites": {"Y": {"Vzz_1e21_V_per_m2": 1.87, "asymmetry": 0.48}, "Ga1": {"Vzz_1e21_V_per_m2": 1.32, "asymmetry": 0.0, "Vzz_axis": "along c", "isotope": "69Ga", "quadrupole_coupling_size_MHz": 5.45, "highest_NQR_line_MHz": 2.73}, "Ga2": {"Vzz_1e21_V_per_m2": -3.1, "asymmetry": 0.25, "Vzz_axis": "along c", "isotope": "69Ga", "quadrupole_coupling_size_MHz": 12.8, "highest_NQR_line_MHz": 6.47}, "Ge": {"Vzz_1e21_V_per_m2": -10.9, "asymmetry": 0.0, "isotope": "73Ge", "quadrupole_coupling_size_MHz": 51.4, "highest_NQR_line_MHz": 8.57}}}, "structure": {"cell": {"a": 7.153, "c": 4.125}, "sites": [["Y", "3f", 0.3891, 0, 0], ["Ga", "1a", 0, 0, 0], ["Ga", "3g", 0.7402, 0, 0.5], ["Ge", "2d", "1/3", "2/3", 0.5]], "relaxed_in": "r²SCAN", "starting_structure": "a calculated one from the Alexandria database"}, "ground_state": {"method": "r²SCAN", "program": "dft", "energy_above_hull_meV_per_atom": 99, "magnetic_order": "none"}, "notes_on_the_results": {"notes": ["By Löwdin's projections, Ga1's p orbital along the axis of Vzz holds 0.67 electrons, and the two across it 0.73 each on average; Ga2's p orbital along the axis of Vzz holds 0.77 electrons, and the two across it 0.68 each on average. These counts move charge from anions to cations, so they compare only between sites with like neighbours, and to about 0.03 electron. In our tests an imbalance of under 0.2 electron followed the gradient poorly.", "At Y and Ge, a coarser mesh of k-points may change the gradient by up to a quarter, or by 0.04 × 10²¹ V/m² where it is small.", "The remaining notes are on the crystal's structure and ground state.", "Another structure of this formula, one from Alexandria in space group C2/m, lies 99 meV per atom below the crystal."]}, "run_times": {"this_property": ["r²SCAN single point with electric field gradients (9 atoms, 2,880 k-points): 39 s on 16 vCPUs (Intel Xeon).", "r²SCAN single point with electric field gradients (9 atoms, 1,296 k-points): 67 s on 4 vCPUs (Intel Xeon).", "r²SCAN single point (9 atoms, 588 k-points): 54 s on 4 vCPUs (Intel Xeon).", "Together these used 18 vCPU-minutes."]}}